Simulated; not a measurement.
{"formula": "GeV2O4F2", "space_group": "Pnma", "property": "infrared spectrum", "method": {"name": "r²SCAN+U (U = 1 eV on V), from the harmonic vibrations at Γ and the Born charges, with those charges from Berry phases, and with the electronic permittivity in HSE06", "program": "dft", "known_error": "In our tests of r²SCAN on 200 measured infrared and Raman lines of 41 crystals, half of the frequencies were within 1.6% and nine in ten within 7%, soft ones worst, but no intensity was compared with a measurement; none of those tests was on a magnet."}, "notes": ["In our tests HSE06's electronic permittivity was 5% below the measured one in MnO, and 7 to 25% below PBEsol+U's in four oxides.", "By symmetry, the optical modes are 15Ag + 12B1g + 15B2g + 12B3g, seen in Raman spectra alone; 14B1u + 11B2u + 14B3u, seen in infrared spectra alone; and 12Au, seen in neither.", "Only a few kinds of bond are examined in naming a mode's motion, so it may also stretch others.", "The lines are at their harmonic, transverse frequencies. Stability away from Γ wasn't calculated. Intensities are areas, averaged over directions and for a mole of the formula as it's written. A relative one has the largest as 100, and is null where symmetry forbids the line. Brackets give the direction of the field that is absorbed. Only the main shares of the kinetic energy are given.", "The remaining notes are on the crystal's structure and ground state.", "In our tests on oxides, the gap in r²SCAN with a U missed measured ones by 0.5 eV on average, and was about as often too wide as too narrow.", "r²SCAN+U can choose the wrong magnetic order, or give one to a crystal that really has none."], "caution": "Some of these results are doubtful; see the notes after them.", "structure": {"cell": {"a": 9.4, "b": 8.972, "c": 4.9}, "sites": [["Ge", "4c", 0.058, 0.25, 0.102], ["V", "8d", 0.1302, 0.5849, 0.4106], ["O", "4c", 0.2418, 0.25, 0.0528], ["O", "4c", 0.4662, 0.25, 0.7136], ["O", "8d", 0.0048, 0.0909, 0.2871], ["F", "8d", 0.2523, 0.5633, 0.0891]], "relaxed_in": "r²SCAN+U (U = 1 eV on V)", "starting_structure": "a measured one from the Crystallography Open Database"}, "values": {"infrared_active_lines": 39, "strongest_line_cm-1": 497, "its_intensity_km_per_mol": 1052, "total_intensity_km_per_mol": 6348, "highest_polar_longitudinal_frequency_cm-1": 854, "lines": [{"frequency_cm-1": 102, "symmetry": "Ag", "relative_intensity": null, "raman_active": true, "kinetic_energy": "F 69%, V 16%"}, {"frequency_cm-1": 123, "symmetry": "Au", "relative_intensity": null, "raman_active": false, "kinetic_energy": "F 37%, Ge 25%, V 23%"}, {"frequency_cm-1": 123, "symmetry": "B2u (∥ b)", "relative_intensity": 0, "raman_active": false, "kinetic_energy": "F 48%, V 33%"}, {"frequency_cm-1": 124, "symmetry": "B1g", "relative_intensity": null, "raman_active": true, "kinetic_energy": "F 81%"}, {"frequency_cm-1": 128, "symmetry": "B3g", "relative_intensity": null, "raman_active": true, "kinetic_energy": "F 44%, V 33%"}, {"frequency_cm-1": 128, "symmetry": "B1u (∥ c)", "relative_intensity": 2, "raman_active": false, "kinetic_energy": "F 80%"}, {"frequency_cm-1": 136, "symmetry": "Au", "relative_intensity": null, "raman_active": false, "kinetic_energy": "V 49%, F 34%, O 16%"}, {"frequency_cm-1": 137, "symmetry": "B3u (∥ a)", "relative_intensity": 0, "raman_active": false, "kinetic_energy": "Ge 38%, O 26%, V 25%"}, {"frequency_cm-1": 144, "symmetry": "B2g", "relative_intensity": null, "raman_active": true, "kinetic_energy": "Ge 38%, O 28%, V 20%"}, {"frequency_cm-1": 148, "symmetry": "Ag", "relative_intensity": null, "raman_active": true, "kinetic_energy": "Ge 51%, V 25%, O 17%"}, {"frequency_cm-1": 156, "symmetry": "B3g", "relative_intensity": null, "raman_active": true, "kinetic_energy": "V 39%, Ge 30%, F 16%"}, {"frequency_cm-1": 161, "symmetry": "Au", "relative_intensity": null, "raman_active": false, "kinetic_energy": "F 51%, V 23%, Ge 19%"}, {"frequency_cm-1": 170, "symmetry": "B2g", "relative_intensity": null, "raman_active": true, "kinetic_energy": "F 50%, O 21%, V 15%"}, {"frequency_cm-1": 171, "symmetry": "Ag", "relative_intensity": null, "raman_active": true, "kinetic_energy": "Ge 34%, F 29%, V 19%"}, {"frequency_cm-1": 175, "symmetry": "B3u (∥ a)", "relative_intensity": 2, "raman_active": false, "kinetic_energy": "F 58%, O 25%"}, {"frequency_cm-1": 177, "symmetry": "B1g", "relative_intensity": null, "raman_active": true, "kinetic_energy": "Ge 32%, F 25%, V 23%"}, {"frequency_cm-1": 179, "symmetry": "B1u (∥ c)", "relative_intensity": 0, "raman_active": false, "kinetic_energy": "Ge 51%, O 27%, V 22%"}, {"frequency_cm-1": 188, "symmetry": "B2g", "relative_intensity": null, "raman_active": true, "kinetic_energy": "V 33%, Ge 27%, O 23%"}, {"frequency_cm-1": 200, "symmetry": "B1g", "relative_intensity": null, "raman_active": true, "kinetic_energy": "V 59%, F 19%"}, {"frequency_cm-1": 202, "symmetry": "B2u (∥ b)", "relative_intensity": 0, "raman_active": false, "kinetic_energy": "V 53%, F 24%"}, {"frequency_cm-1": 203, "symmetry": "Au", "relative_intensity": null, "raman_active": false, "kinetic_energy": "V 62%, O 28%"}, {"frequency_cm-1": 209, "symmetry": "B3g", "relative_intensity": null, "raman_active": true, "kinetic_energy": "F 43%, Ge 22%, O 21%"}, {"frequency_cm-1": 214, "symmetry": "B1g", "relative_intensity": null, "raman_active": true, "kinetic_energy": "V 35%, F 32%, Ge 21%"}, {"frequency_cm-1": 216, "symmetry": "B1u (∥ c)", "relative_intensity": 2, "raman_active": false, "kinetic_energy": "F 42%, V 31%, O 17%"}, {"frequency_cm-1": 221, "symmetry": "B2g", "relative_intensity": null, "raman_active": true, "kinetic_energy": "O 39%, F 23%, Ge 21%"}, {"frequency_cm-1": 226, "symmetry": "Au", "relative_intensity": null, "raman_active": false, "kinetic_energy": "F 46%, O 20%, V 18%"}, {"frequency_cm-1": 229, "symmetry": "B2u (∥ b)", "relative_intensity": 0, "raman_active": false, "kinetic_energy": "V 36%, F 35%, O 21%"}, {"frequency_cm-1": 229, "symmetry": "B3u (∥ a)", "relative_intensity": 6, "raman_active": false, "kinetic_energy": "F 52%, O 26%, V 17%"}, {"frequency_cm-1": 231, "symmetry": "Ag", "relative_intensity": null, "raman_active": true, "kinetic_energy": "F 34%, V 29%, O 25%"}, {"frequency_cm-1": 244, "symmetry": "B1u (∥ c)", "relative_intensity": 5, "raman_active": false, "kinetic_energy": "O 65%, F 25%"}, {"frequency_cm-1": 245, "symmetry": "B3g", "relative_intensity": null, "raman_active": true, "kinetic_energy": "F 54%, V 24%, O 19%"}, {"frequency_cm-1": 251, "symmetry": "Ag", "relative_intensity": null, "raman_active": true, "kinetic_energy": "O 56%, F 26%"}, {"frequency_cm-1": 261, "symmetry": "B2g", "relative_intensity": null, "raman_active": true, "kinetic_energy": "O 45%, F 23%, V 19%"}, {"frequency_cm-1": 270, "symmetry": "B3g", "relative_intensity": null, "raman_active": true, "kinetic_energy": "V 85%"}, {"frequency_cm-1": 270, "symmetry": "B1g", "relative_intensity": null, "raman_active": true, "kinetic_energy": "V 57%, F 27%, O 15%"}, {"frequency_cm-1": 272, "symmetry": "B3u (∥ a)", "relative_intensity": 4, "raman_active": false, "kinetic_energy": "O 58%, Ge 23%, F 15%"}, {"frequency_cm-1": 278, "symmetry": "B2g", "relative_intensity": null, "raman_active": true, "kinetic_energy": "F 53%, Ge 23%"}, {"frequency_cm-1": 285, "symmetry": "Ag", "relative_intensity": null, "raman_active": true, "kinetic_energy": "O 48%, F 22%, V 18%"}, {"frequency_cm-1": 286, "symmetry": "B2u (∥ b)", "relative_intensity": 0, "raman_active": false, "kinetic_energy": "O 43%, F 33%, V 18%"}, {"frequency_cm-1": 286, "symmetry": "B1u (∥ c)", "relative_intensity": 17, "raman_active": false, "kinetic_energy": "V 35%, O 34%, F 22%"}, {"frequency_cm-1": 294, "symmetry": "B3u (∥ a)", "relative_intensity": 6, "raman_active": false, "kinetic_energy": "O 53%, V 22%, Ge 21%"}, {"frequency_cm-1": 312, "symmetry": "B3u (∥ a)", "relative_intensity": 3, "raman_active": false, "kinetic_energy": "V 39%, Ge 27%, O 25%"}, {"frequency_cm-1": 318, "symmetry": "B1u (∥ c)", "relative_intensity": 4, "raman_active": false, "kinetic_energy": "O 44%, V 39%"}, {"frequency_cm-1": 318, "symmetry": "B1g", "relative_intensity": null, "raman_active": true, "kinetic_energy": "O 58%, V 23%"}, {"frequency_cm-1": 330, "symmetry": "B1u (∥ c)", "relative_intensity": 14, "raman_active": false, "kinetic_energy": "O 50%, Ge 36%"}, {"frequency_cm-1": 337, "symmetry": "Ag", "relative_intensity": null, "raman_active": true, "kinetic_energy": "O 67%, V 24%"}, {"frequency_cm-1": 343, "symmetry": "Au", "relative_intensity": null, "raman_active": false, "kinetic_energy": "O 65%, V 15%"}, {"frequency_cm-1": 357, "symmetry": "B3g", "relative_intensity": null, "raman_active": true, "kinetic_energy": "O 50%, V 35%"}, {"frequency_cm-1": 359, "symmetry": "Ag", "relative_intensity": null, "raman_active": true, "kinetic_energy": "O 46%, V 27%, Ge 24%"}, {"frequency_cm-1": 360, "symmetry": "B2u (∥ b)", "relative_intensity": 8, "raman_active": false, "kinetic_energy": "F 55%, V 34%"}, {"frequency_cm-1": 361, "symmetry": "B2g", "relative_intensity": null, "raman_active": true, "kinetic_energy": "V 53%, O 23%"}, {"frequency_cm-1": 363, "symmetry": "B2g", "relative_intensity": null, "raman_active": true, "kinetic_energy": "O 61%, V 29%"}, {"frequency_cm-1": 365, "symmetry": "B3u (∥ a)", "relative_intensity": 7, "raman_active": false, "kinetic_energy": "O 64%, F 19%"}, {"frequency_cm-1": 368, "symmetry": "B2u (∥ b)", "relative_intensity": 0, "raman_active": false, "kinetic_energy": "O 39%, V 39%, Ge 17%"}, {"frequency_cm-1": 372, "symmetry": "B3g", "relative_intensity": null, "raman_active": true, "kinetic_energy": "O 38%, F 36%, V 20%"}, {"frequency_cm-1": 376, "symmetry": "Au", "relative_intensity": null, "raman_active": false, "kinetic_energy": "V 50%, F 21%, O 19%"}, {"frequency_cm-1": 378, "symmetry": "B2g", "relative_intensity": null, "raman_active": true, "kinetic_energy": "O 63%, V 25%"}, {"frequency_cm-1": 380, "symmetry": "Ag", "relative_intensity": null, "raman_active": true, "kinetic_energy": "V 52%, O 27%"}, {"frequency_cm-1": 387, "symmetry": "B1g", "relative_intensity": null, "raman_active": true, "kinetic_energy": "V 45%, O 37%, F 16%"}, {"frequency_cm-1": 391, "symmetry": "B3u (∥ a)", "relative_intensity": 0, "raman_active": false, "kinetic_energy": "V 41%, F 28%, O 21%"}, {"frequency_cm-1": 394, "symmetry": "B1u (∥ c)", "relative_intensity": 14, "raman_active": false, "kinetic_energy": "O 57%, V 21%"}, {"frequency_cm-1": 420, "symmetry": "B3u (∥ a)", "relative_intensity": 6, "raman_active": false, "kinetic_energy": "V 54%, O 27%"}, {"frequency_cm-1": 425, "symmetry": "B1g", "relative_intensity": null, "raman_active": true, "kinetic_energy": "O 86%"}, {"frequency_cm-1": 425, "symmetry": "B1u (∥ c)", "relative_intensity": 5, "raman_active": false, "kinetic_energy": "V 62%, F 19%, O 16%"}, {"frequency_cm-1": 428, "symmetry": "Ag", "relative_intensity": null, "raman_active": true, "kinetic_energy": "V 65%"}, {"frequency_cm-1": 429, "symmetry": "B3g", "relative_intensity": null, "raman_active": true, "kinetic_energy": "O 87%"}, {"frequency_cm-1": 431, "symmetry": "B2g", "relative_intensity": null, "raman_active": true, "kinetic_energy": "V 44%, O 34%"}, {"frequency_cm-1": 434, "symmetry": "B2u (∥ b)", "relative_intensity": 4, "raman_active": false, "kinetic_energy": "O 89%"}, {"frequency_cm-1": 452, "symmetry": "Au", "relative_intensity": null, "raman_active": false, "kinetic_energy": "O 65%, F 26%"}, {"frequency_cm-1": 461, "symmetry": "Au", "relative_intensity": null, "raman_active": false, "kinetic_energy": "O 60%, V 24%, F 16%"}, {"frequency_cm-1": 471, "symmetry": "B1g", "relative_intensity": null, "raman_active": true, "kinetic_energy": "O 64%, F 17%, V 16%"}, {"frequency_cm-1": 475, "symmetry": "B2u (∥ b)", "relative_intensity": 49, "raman_active": false, "kinetic_energy": "O 40%, F 35%, V 25%"}, {"frequency_cm-1": 482, "symmetry": "B3g", "relative_intensity": null, "raman_active": true, "kinetic_energy": "F 42%, O 34%, V 21%"}, {"frequency_cm-1": 484, "symmetry": "Ag", "relative_intensity": null, "raman_active": true, "kinetic_energy": "O 89%"}, {"frequency_cm-1": 491, "symmetry": "B1g", "relative_intensity": null, "raman_active": true, "kinetic_energy": "F 63%, O 27%"}, {"frequency_cm-1": 493, "symmetry": "Ag", "relative_intensity": null, "raman_active": true, "kinetic_energy": "F 73%, V 16%"}, {"frequency_cm-1": 497, "symmetry": "B1u (∥ c)", "relative_intensity": 30, "raman_active": false, "kinetic_energy": "F 73%, V 19%"}, {"frequency_cm-1": 497, "symmetry": "B3u (∥ a)", "relative_intensity": 100, "raman_active": false, "kinetic_energy": "O 47%, F 34%, V 19%"}, {"frequency_cm-1": 507, "symmetry": "Au", "relative_intensity": null, "raman_active": false, "kinetic_energy": "F 46%, O 36%"}, {"frequency_cm-1": 509, "symmetry": "B2g", "relative_intensity": null, "raman_active": true, "kinetic_energy": "O 75%"}, {"frequency_cm-1": 513, "symmetry": "B3g", "relative_intensity": null, "raman_active": true, "kinetic_energy": "O 82%"}, {"frequency_cm-1": 522, "symmetry": "B2u (∥ b)", "relative_intensity": 75, "raman_active": false, "kinetic_energy": "O 77%, V 17%"}, {"frequency_cm-1": 564, "symmetry": "B2g", "relative_intensity": null, "raman_active": true, "kinetic_energy": "F 74%, V 16%"}, {"frequency_cm-1": 580, "symmetry": "B2u (∥ b)", "relative_intensity": 1, "raman_active": false, "kinetic_energy": "O 51%, F 49%"}, {"frequency_cm-1": 581, "symmetry": "B3g", "relative_intensity": null, "raman_active": true, "kinetic_energy": "O 46%, F 41%"}, {"frequency_cm-1": 592, "symmetry": "Au", "relative_intensity": null, "raman_active": false, "kinetic_energy": "O 81%"}, {"frequency_cm-1": 598, "symmetry": "B1u (∥ c)", "relative_intensity": 23, "raman_active": false, "kinetic_energy": "O 80%, V 18%"}, {"frequency_cm-1": 599, "symmetry": "B3u (∥ a)", "relative_intensity": 0, "raman_active": false, "kinetic_energy": "F 44%, O 40%"}, {"frequency_cm-1": 609, "symmetry": "B1g", "relative_intensity": null, "raman_active": true, "kinetic_energy": "O 80%, V 17%"}, {"frequency_cm-1": 693, "symmetry": "B1u (∥ c)", "relative_intensity": 89, "raman_active": false, "kinetic_energy": "O 87%", "motion": "stretches Ge–O"}, {"frequency_cm-1": 702, "symmetry": "B2u (∥ b)", "relative_intensity": 48, "raman_active": false, "kinetic_energy": "O 88%", "motion": "stretches Ge–O"}, {"frequency_cm-1": 703, "symmetry": "B3u (∥ a)", "relative_intensity": 34, "raman_active": false, "kinetic_energy": "O 85%", "motion": "stretches Ge–O"}, {"frequency_cm-1": 704, "symmetry": "Ag", "relative_intensity": null, "raman_active": true, "kinetic_energy": "O 89%", "motion": "stretches Ge–O"}, {"frequency_cm-1": 708, "symmetry": "Au", "relative_intensity": null, "raman_active": false, "kinetic_energy": "O 88%", "motion": "stretches Ge–O"}, {"frequency_cm-1": 715, "symmetry": "B2g", "relative_intensity": null, "raman_active": true, "kinetic_energy": "O 90%", "motion": "stretches Ge–O"}, {"frequency_cm-1": 741, "symmetry": "Ag", "relative_intensity": null, "raman_active": true, "kinetic_energy": "O 88%", "motion": "stretches Ge–O"}, {"frequency_cm-1": 757, "symmetry": "B3u (∥ a)", "relative_intensity": 43, "raman_active": false, "kinetic_energy": "O 86%", "motion": "stretches Ge–O"}, {"frequency_cm-1": 765, "symmetry": "B3g", "relative_intensity": null, "raman_active": true, "kinetic_energy": "O 85%", "motion": "stretches Ge–O"}, {"frequency_cm-1": 775, "symmetry": "B1g", "relative_intensity": null, "raman_active": true, "kinetic_energy": "O 86%", "motion": "stretches Ge–O"}, {"frequency_cm-1": 791, "symmetry": "B1u (∥ c)", "relative_intensity": 0, "raman_active": false, "kinetic_energy": "O 85%", "motion": "stretches Ge–O"}, {"frequency_cm-1": 807, "symmetry": "B2g", "relative_intensity": null, "raman_active": true, "kinetic_energy": "O 93%", "motion": "stretches Ge–O"}, {"frequency_cm-1": 807, "symmetry": "B1u (∥ c)", "relative_intensity": 0, "raman_active": false, "kinetic_energy": "O 96%", "motion": "stretches Ge–O"}, {"frequency_cm-1": 811, "symmetry": "B3u (∥ a)", "relative_intensity": 0, "raman_active": false, "kinetic_energy": "O 96%", "motion": "stretches Ge–O"}, {"frequency_cm-1": 815, "symmetry": "Ag", "relative_intensity": null, "raman_active": true, "kinetic_energy": "O 99%", "motion": "stretches Ge–O"}, {"frequency_cm-1": 829, "symmetry": "B2g", "relative_intensity": null, "raman_active": true, "kinetic_energy": "O 81%", "motion": "stretches Ge–O"}]}, "ground_state": {"method": "r²SCAN+U", "program": "dft", "energy_above_hull_meV_per_atom": 0, "magnetic_order": "antiferromagnetic"}, "notes_on_the_results": {"notes": ["The second strongest line, at 693 cm⁻¹, is 89% as strong as the strongest, so a small error could make them change places.", "The Born charges, as means over directions and each element's atoms, are 3.76 for Ge, 3.56 for V, −2.04 for O and −1.35 for F. A line's dipole needn't follow from the mean Born charges, since their principal values run from −3.19 to −1.01 for O and from −2.58 to −0.69 for F."]}, "run_times": {"this_property": ["r²SCAN+U finite-difference Γ-point phonons with their ground state (36 atoms, 60 k-points, spin-polarised): 2.1 h on 16 vCPUs (AMD EPYC).", "r²SCAN+U single point with Berry-phase polarisation, 31 runs (36 atoms, 160 k-points, spin-polarised): 6.7 to 14 min each on 16 vCPUs (AMD EPYC), summing to 6.1 h.", "HSE06 single point (36 atoms, 24 k-points, spin-polarised): 36 min on 16 vCPUs (AMD EPYC).", "HSE06 DFPT permittivity and Born charges with their ground state (36 atoms, 24 k-points, spin-polarised): 83 min on 32 vCPUs (AMD EPYC).", "Together these used 184 vCPU-hours."]}}